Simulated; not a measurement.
{"formula": "CsAs2Se3", "space_group": "Pnma", "property": "point defect", "of": {"defect": "F on Se's site", "site": ["Se", "8d", 0.1151, 0.5117, 0.3372]}, "method": {"name": "r²SCAN+rVV10 supercell at one k-point, searched from several starting structures in PBEsol, corrected for its size, and set against HSE06's band edges", "program": "VASP 6.6.1, with our DFT code for the band edges and the permittivity, and pydefect 0.10.1 for the correction"}, "notes": ["Charges from +1 to −1 were calculated, in a supercell of 96 atoms whose images lie 14.9 Å apart. There, at one mean-value k-point, away from Γ, VASP relaxed 13 defect structures with PBEsol, and then, with r²SCAN+rVV10, the best at each charge that the defect held. A relaxation stops, often at its first step in the second functional, once it is predicted to gain under 4 meV more in the first or 8 meV in the second, and that gain is counted. One that runs out of steps may have up to 50 meV left. The size correction (after Kumagai and Oba) uses a static permittivity of 10.2 to 16.5 by axis. Of three sites it is on the one that is lowest at a charge of +1, by 0.14 and 0.22 eV in PBEsol. Its other charges were started only there, and on another site its levels may differ. Of the four sites that Se has, only three were calculated.", "The remaining notes are on the crystal's structure and ground state.", "The gap in r²SCAN+rVV10 is typically 20 to 30% too narrow, by our tests."], "caution": "Some of these results are doubtful; see the notes after them.", "values": {"host_band_gap_eV": 2.08, "stable_charges": [1, 0, -1], "transition_levels": [{"charges": "+1/0", "above_valence_band_eV": 1.3, "below_conduction_band_eV": 0.78, "kind": "electron localised at the defect"}, {"charges": "0/-1", "above_valence_band_eV": null, "below_conduction_band_eV": null}], "formation_energy_with_fermi_level_at_valence_band_top_eV": {"+1": -0.09, "0": 1.21, "-1": 2.82}, "formation_energy_with_fermi_level_in_mid_gap_eV": 0.95, "growth_for_these_energies": {"favours_the_defect": "most", "chemical_potentials_from_elements_at_0_K_eV": {"F": -3.31, "Se": -0.23}, "in_equilibrium_with": ["elemental As", "solid As₂Se₃ from the Materials Project", "solid Cs₂AsF₅ (structure by analogy)"]}, "unpaired_electrons": {"+1": 0, "0": 1, "-1": 0}, "capture_of_a_carrier": {"charge_before": 0, "captures": "hole", "zero_phonon_line_eV": 1.3, "relaxation_energy_eV": 0.77, "mean_phonon_energy_meV": 13, "huang_rhys_factor": 60.2, "classical_barrier_to_nonradiative_capture_eV": 0.09, "emission_peak_if_radiative_eV": 0.52, "emission_width_at_300_K_eV": 0.48}}, "structure": {"cell": {"a": 14.734, "b": 7.474, "c": 13.357}, "sites": [["Cs", "4c", 0.0808, 0.25, 0.0964], ["Cs", "4c", 0.4061, 0.25, 0.0886], ["As", "4c", 0.2896, 0.25, 0.434], ["As", "4c", 0.4852, 0.25, 0.7785], ["As", "8d", 0.2439, 0.5812, 0.2275], ["Se", "4c", 0.0945, 0.25, 0.5936], ["Se", "4c", 0.3918, 0.25, 0.57], ["Se", "8d", 0.1151, 0.5117, 0.3372], ["Se", "8d", 0.1396, 0.0085, 0.8545]], "relaxed_in": "r²SCAN+rVV10", "starting_structure": "a calculated one from the Materials Project"}, "ground_state": {"method": "r²SCAN+rVV10", "program": "our DFT code", "energy_above_hull_meV_per_atom": 0, "magnetic_order": "none"}, "notes_on_the_results": {"notes": ["Aligned by the mean electrostatic potential, HSE06's valence-band top lies 0.19 eV below r²SCAN+rVV10's, and its conduction-band bottom 0.23 eV above r²SCAN+rVV10's, whose gap is 1.67 eV with the supercell's settings. Unless it is said below, a deep level stays put while those edges move, so its depth changes by that edge's shift.", "At the level (+1/0) the electron is localised on and around one As (one with 1 As and 2 Se neighbours). Its energy is taken from the orbital that it fills, in the distorted cell with that orbital empty, since r²SCAN would spread it out, and moves with the conduction-band bottom from r²SCAN to HSE06. The level (0/−1) isn't settled, since if the localised electron comes out too deep, it comes out too near the conduction band. The crossing (+1/−1) doesn't depend on that, and lies 1.45 eV above the valence-band top.", "At a charge of +1, it has 1 As at 1.86 Å, where Se had 2 As at 2.45 Å (of which 1 As is now 3.58 Å away), and lies 1.0 Å off the site. At a charge of −1, it has 1 As at 1.87 Å, where Se had 2 As at 2.45 Å (of which 1 As is now 3.08 Å away), and lies 0.8 Å off the site, and 2 Se atoms have moved 0.8 Å off their sites. At a charge of 0 the defect has the localised electron. 44% of its orbital is on one As, with 34% in all on two Se nearby. The As's 2 bonds to Se, of 2.45 Å, change by between −0.03 and +0.62 Å, and its bond to As, of 2.48 Å, shortens by 0.03 Å. The As moves 0.43 Å relative to those neighbours.", "At a charge of 0 the defect can capture a hole from the valence-band top, which frees 1.30 eV. The atoms then move, by 6.7 amu^½ Å in mass-weighted distance, and give 0.77 eV to phonons, so the emission peaks at 0.52 eV. Of that relaxation, 0.08 eV is the correction for the cell's size, mostly for the ions' polarisation beyond it. The motion and its forces are only those within the cell. By the forces that set off that motion, the phonons' mean energy is 13 meV, and so the Huang–Rhys factor is 60. That makes the band 0.24 eV wide at half its height in the cold, and 0.48 eV at 300 K. The two states' parabolas cross 0.09 eV up, which is the classical barrier to capture without light. Any error in HSE06's gap passes into these energies. Stiff modes rule the phonons' mean energy, so the Huang–Rhys factor is a lower bound. In our tests in GaN, this method's emission peaks were 0.15 to 0.9 eV too low.", "These numbers aren't settled, and are only for information. Counted from the valence-band top, the runs put the level (0/−1) at 1.61 eV.", "F₂ is taken as no richer than at 1000 K and 1 bar, and all else is at 0 K. With the Fermi level less than 0.09 eV above the valence-band top its energy is below zero, so it would form until it had pushed the Fermi level back.", "The charge 0 is stable by only 0.16 eV, which is within this method's error, so it may not be stable at all. Only the nearest neighbours are listed, so longer bonds may be left out."], "on_the_method": {"known_error": "Twenty donors' levels were 0.15 eV from measured ones on average, but the seven deeper than 0.1 eV were 0.4 off and the worst 1.4; formation energies were 0.5 eV off for Schottky and Frenkel pairs, nearly all in halides, and a like calculation of neutral oxygen vacancies was 0.8 eV off."}}, "run_times": {"this_property": ["Our DFT code, r²SCAN single point, 2 runs (48 atoms): 22 s (12 k-points) and 33 s (45 k-points) on 16 vCPUs (AMD EPYC).", "Our DFT code, r²SCAN single point with band energies, 3 runs (48 atoms): from 36 s (16 k-points, bands at 4 k-points) to 1.9 min (12 k-points, bands at 57 k-points) on 16 vCPUs (AMD EPYC), summing to 4.0 min.", "Our DFT code, HSE06 single point with band energies (48 atoms, 4 k-points, bands at 3 k-points): 1.9 h on 32 vCPUs (AMD EPYC).", "Our DFT code, r²SCAN DFPT Γ-point phonons, permittivity and Born charges with their ground state (48 atoms, 12 k-points, further k-points of its own for the field's response): 8.6 min on 16 vCPUs (AMD EPYC).", "pydefect, finite-size charge corrections, 21 runs: 2 to 6 s each on 4 vCPUs, summing to 59 s.", "Its runs, timed or not, include those on the perfect crystal, and any on an element, but not those behind its hull of competing phases."]}}